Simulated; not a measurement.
{"formula": "SrCa2Zn4", "space_group": "Immm", "property": "surface energy and work function", "of": {"face": "(0 1 1)", "termination": "half a plane of Sr, with Zn at 0.60 Å beneath it as cut"}, "method": {"name": "r²SCAN on a slab", "program": "dft", "known_error": "In our r²SCAN tests, work functions were 0.2 eV too low on average and up to 0.7 (37 faces of 16 crystals), and five elements' mean surface energies within 21% of measurement; compounds' are untested."}, "notes": ["The surface stress is rough: in our test on one face of a metal, it went from 0.8 to 1.9 N/m with the mesh and the thickness.", "The cut leaves half of one plane on each side, and a face that ends in a whole plane can have very different values.", "The cut breaks 14.5 Sr–Zn (3.34 to 3.37 Å), 9.7 Ca–Zn (3.22 Å), 4.8 Ca–Ca (3.89 Å) and 4.8 Zn–Zn (2.60 Å) bonds per nm², for the two new faces together.", "The slab is bare and stoichiometric. A learned potential (PET-OMat) chose its cut and starting positions, from which r²SCAN relaxed it. A reconstruction may have been missed, and no other thickness was tried."], "structure": {"cell": {"a": 4.232, "b": 4.474, "c": 19.035}, "sites": [["Sr", "2a", 0, 0, 0], ["Ca", "4j", 0.5, 0, 0.3124], ["Zn", "4i", 0, 0, 0.432], ["Zn", "4j", 0.5, 0, 0.1378]], "relaxed_in": "r²SCAN", "starting_structure": "a calculated one from the Alexandria database", "slab": {"atoms": 56, "thickness_A": 17.4, "surface_cell": {"a": 4.23, "b": 19.55, "gamma": 90.0}}}, "values": {"surface_energy_J_per_m2": 0.83, "work_function_eV": 2.94, "tensile_surface_stress_averaged_over_directions_N_per_m": 0.0, "outer_atoms_move_out_from_slab_middle_A": {"Sr": -0.14}}, "ground_state": {"method": "r²SCAN", "program": "dft", "energy_above_hull_meV_per_atom": 28, "magnetic_order": "none"}, "notes_on_the_results": {"notes": ["Another cut of this face gives 0.84 J/m², as the mean of its two sides.", "Another cut of this face gives 0.86 J/m², as the mean of its two sides."]}, "run_times": {"this_property": ["The learned potential PET-OMat, first guess at the structure, which DFT may not use (7 atoms): 9 s on 4 vCPUs (AMD EPYC).", "The learned potential PET-OMat, screening and relaxations of candidate slabs, 3 runs (at most 112 atoms): from 53 s (1 face) to 2.2 min (14 faces) on 16 vCPUs, summing to 4.1 min.", "r²SCAN relaxation in a fixed cell (14 atoms, 81 k-points, cell with vacuum, 4 steps): 27 s on 4 vCPUs (AMD EPYC 9R45).", "r²SCAN relaxation in a fixed cell, 5 runs (cell with vacuum, 4 steps): from 53 s to 2.4 min (both of those: 28 atoms, 36 k-points) on 16 vCPUs, summing to 6.6 min.", "r²SCAN single point, 2 runs: 45 s (14 atoms, 169 k-points, cell with vacuum) and 1.8 min (7 atoms, 1,183 k-points) on 4 vCPUs.", "r²SCAN single point, 9 runs: from 21 s (7 atoms, 1,248 k-points) to 2.5 min (28 atoms, 78 k-points, cell with vacuum) on 16 vCPUs, summing to 10 min.", "Together these used 5.8 vCPU-hours.", "These runs were for 6 cuts of its faces together."]}}